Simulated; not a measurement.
{"formula": "TiIrSb", "space_group": "F-43m", "property": "band gap under pressure", "method": {"name": "r²SCAN, from cells of slightly less and more volume with the shape and atoms relaxed, at 0 K", "program": "dft", "known_error": "In our tests of r²SCAN on nine mostly stiff crystals without moments, the gap's dE/d ln V was on average 1.0 eV from the measured one and its dE/dP 7 meV per GPa, though a soft crystal's error per GPa can be many times that."}, "notes": ["The slopes leave out spin–orbit coupling, which can change them.", "The remaining notes are on the crystal's structure and ground state.", "With spin–orbit coupling a gap in r²SCAN is usually too narrow, so it needn't be nearer the real one than the gap without."], "caution": "Some of these results are doubtful; see the notes after them.", "structure": {"cell": {"a": 6.137}, "sites": [["Ti", "4a", 0, 0, 0], ["Ir", "4c", 0.25, 0.25, 0.25], ["Sb", "4b", 0.5, 0.5, 0.5]], "relaxed_in": "r²SCAN", "starting_structure": "a calculated one from the Alexandria database"}, "values": {"gap_slope_with_pressure_meV_per_GPa": 3.6, "gap_slope_with_log_volume_eV": -0.61, "least_direct_gap_slope_with_log_volume_eV": -1.85, "hydrostatic_bulk_modulus_GPa": 172}, "ground_state": {"method": "r²SCAN", "program": "dft", "energy_above_hull_meV_per_atom": 0, "band_gap_eV": 1.07, "band_gap_with_spin_orbit_eV": 0.94, "magnetic_order": "none"}, "notes_on_the_results": {"notes": ["With 2% less and more volume (steps of 0.02 in ln V), and the shape and atoms relaxed, the pressure changes by +3.59 and −3.28 GPa, which is a bulk modulus of 172 GPa.", "The r²SCAN gap changes by +12 meV when squeezed and by −13 meV when stretched, so dE/d ln V is −0.61 eV and dE/dP is 3.6 meV per GPa.", "The least direct gap changes by +37 meV when squeezed and by −37 meV when stretched, so its dE/d ln V is −1.85 eV and its dE/dP is 10.8 meV per GPa.", "A slope of under 1 eV in the volume is within the method's error, so even its sign is unsure.", "The remaining notes are on the crystal's structure and ground state.", "Without spin–orbit coupling, a narrow gap in r²SCAN of a compound of Sb, Te, Hg or Tl can be too wide as well as too narrow."]}, "run_times": {"this_property": ["r²SCAN relaxation in a fixed cell, 3 runs (3 atoms, 9×9×9 k-mesh, 1 step): 6 s each on 4 vCPUs (AMD EPYC), summing to 18 s.", "r²SCAN single point with band energies, 3 runs (3 atoms, 6×6×6 k-mesh, bands at 34 k-points): 5 s each on 4 vCPUs (AMD EPYC), summing to 15 s.", "Together these used 2.2 vCPU-minutes."]}}